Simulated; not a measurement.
{"formula": "HfCo6Zn6", "space_group": "Immm", "property": "plasma frequency and Fermi velocity", "method": {"name": "r²SCAN", "program": "The DFT code and BoltzTraP2 26.3.1", "known_error": "In our tests on 28 metals, its plasma frequencies missed the measured ones by 13% in the median and were mostly too high, most of all in the magnets Fe and FeSn, at 1.7 and 2.6 times the measured."}, "notes": ["BoltzTraP2 interpolated the bands from 4508 irreducible k-points. The sums over the Fermi surface are at 300 K, without spin–orbit coupling. The plasma frequency is Drude's, unscreened. All electrons are taken to have one mean free path λ, which isn't calculated. Correlations that make electrons heavier are left out.", "These are the figures of the magnetic order that is given, and can change much with that order.", "The remaining notes are on the crystal's structure and ground state.", "r²SCAN puts the magnetic metals Cr, Fe and Co too low in energy beside many of their compounds, so one that has been made can seem unstable, most of all where that element is among its competing phases.", "r²SCAN can give a metal moments that are too large, or that the real one lacks, and can choose the wrong order."], "structure": {"cell": {"a": 4.805, "b": 8.423, "c": 8.372}, "sites": [["Hf", "2a", 0, 0, 0], ["Co", "4h", 0, 0.2673, 0.5], ["Co", "8k", 0.25, 0.25, 0.25], ["Zn", "4g", 0, 0.3356, 0], ["Zn", "4i", 0, 0, 0.3472], ["Zn", "4j", 0.5, 0, 0.1937]], "relaxed_in": "r²SCAN", "starting_structure": "a calculated one from the Alexandria database"}, "values": {"plasma_frequency_eV": 3.47, "rms_fermi_velocity_1e5_m_per_s": 3.81, "resistivity_times_mean_free_path_1e-16_ohm_m2": 17.7, "lowest_plasma_frequency_eV": 3.21, "highest_plasma_frequency_eV": 3.79, "resistivity_times_mean_free_path_along_best_axis_1e-16_ohm_m2": 16.0, "resistivity_times_mean_free_path_along_worst_axis_1e-16_ohm_m2": 20.6, "spin_polarisation_of_current_percent": 56}, "ground_state": {"method": "r²SCAN", "program": "dft", "energy_above_hull_meV_per_atom": 26, "magnetic_order": "ferromagnetic"}, "notes_on_the_results": {"notes": ["The plasma frequency is 3.79 eV along b, 3.37 along c and 3.21 along a, with a root mean square of 3.47.", "The resistivity times λ is 16.0 × 10⁻¹⁶ Ω m² along b, 17.2 along c and 20.6 along a, with a harmonic mean of 17.7.", "The mean plasma frequency is 3.07 eV for the majority spin and 1.62 eV for the minority spin, which add in squares. In these sums the two spins have 0.27 and 0.14 states per eV and atom, with root-mean-square velocities of 4.14 and 3.06 × 10⁵ m/s. With one relaxation time, the current's spin polarisation is 56%, in favour of the majority spin."]}, "run_times": {"this_property": ["r²SCAN single point with band energies, 21 runs (13 atoms, 500 k-points, spin-polarised): from 33 s (bands at 89 k-points) to 96 s (bands at 320 k-points) on 16 vCPUs (Intel Xeon), summing to 19 min.", "BoltzTraP2, band interpolation and Boltzmann transport, 4 runs (13 atoms, 15 bands): from 5 s (89 irreducible k-points) to 16 s (1,408 irreducible k-points) on 4 vCPUs (AMD EPYC), summing to 39 s.", "BoltzTraP2, band interpolation and Boltzmann transport (13 atoms, 15 bands, 4,508 irreducible k-points): 67 s on 32 vCPUs (AMD EPYC).", "Together these used 5.8 vCPU-hours."]}}